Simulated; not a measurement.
{"formula": "Na2MnTe2", "space_group": "Ibam", "property": "lattice thermal conductivity", "of": {"temperature_K": 300}, "method": {"name": "the phonons' Boltzmann equation with three-phonon, four-phonon and isotope scattering but none by spins, and wave-like tunnelling between branches, on forces from r²SCAN+rVV10", "program": "The DFT code, phono3py 4.13 and FourPhonon 1.3, with our own scripts for the force constants", "known_error": "In our test of r²SCAN near 300 K on 44 crystals that are bonded in three dimensions, it lay typically 13% above single crystals' measured values and 50% above polycrystals', and one in ten was off by a factor of 2. None of those was a metal or a magnet, or held hydrogen."}, "notes": ["The crystal is taken as perfectly ordered, and any mixing of its elements on one kind of site, as in a solid solution, would usually lower the conductivity, and greatly if their masses differ widely.", "The conductivity is a mean over directions, for the perfect lattice as it is at 0 K, whether or not that survives to this temperature.", "The force constants were fitted to the forces in 64 randomly displaced supercells, with Born charges found by perturbation theory with PBEsol+U, on the crystal as relaxed in that, with a U of 3.9 eV on Mn.", "The strongest bonds set the cubic forces' share, which says little of a loosely held atom.", "The carriers' medians are weighted by the heat that each mode carries, and that of the free path needn't be the product of the other two. These medians follow whichever modes still carry the heat, so more scattering can raise them.", "Branches are counted from the lowest at each wavevector.", "The phonons' mesh has 990 wavevectors, and a listed mode's share of the heat is that of all its equivalent wavevectors together. The modes nearest Γ also stand for the longer waves that the mesh misses, so their shares, and those of the lowest frequencies, depend on the mesh. The four-phonon rates are sampled at random, so the lifetime and share of a mode that is scattered mostly that way can be far off.", "Tunnelling between branches is in the conductivity, and is left out of the shares of the heat and of the medians.", "The heat capacity and the diffusivity too are the vibrations' alone.", "Wavevectors q are in the reciprocal axes of the conventional cell. After ≡ comes the shortest equivalent one.", "The values leave out spin–orbit coupling.", "The remaining notes are on the crystal's structure and ground state.", "Without a U, the gap in r²SCAN+rVV10 of a compound with moments on an open d shell can be several times too narrow.", "r²SCAN+rVV10 can choose the wrong magnetic order, or give one to a crystal that really has none."], "values": {"conductivity_W_per_m_K": 1.3, "conductivity_by_axis_W_per_m_K": {"a": 1.5, "b": 0.86, "c": 1.6}, "isotopically_pure_conductivity_W_per_m_K": 1.3, "conductivity_in_100_nm_grains_W_per_m_K": 0.93, "conductivity_by_axis_within_one_100_nm_grain_W_per_m_K": {"a": 1.1, "b": 0.51, "c": 1.2}, "frequency_below_which_heat_is_carried_in_100_nm_grains_cm-1": {"50%": 34, "90%": 73}, "percent_of_heat_by_the_lowest_three_branches_in_100_nm_grains": 69, "lattice_thermal_diffusivity_mm2_per_s": 0.94, "isochoric_heat_capacity_MJ_per_m3_K": 1.4, "heat_carriers": {"median_free_path_nm": 23, "median_speed_km_per_s": 1.4, "median_lifetime_ps": 14, "percent_of_heat_capacity_that_carries_half_the_heat": 0.92}, "frequency_below_which_heat_is_carried_cm-1": {"50%": 26, "90%": 62}, "percent_of_heat_by_frequency_cm-1": {"0 to 20": 35, "20 to 40": 37, "40 to 60": 17, "60 to 80": 5, "80 to 100": 1, "100 to 120": 1, "over 120": 4}, "percent_of_heat_by_branch": {"1": 25, "2": 28, "3": 25, "4": 6, "5": 3, "6": 3, "7 to 30": 10}, "modes_that_carry_the_most_heat": [{"branch": 2, "at": "q = (0, 1/5, 0)", "equivalent_wavevectors": 2, "frequency_cm-1": 8, "speed_km_per_s": 1.4, "lifetime_ps": 410, "percent_of_heat": 3.9}, {"branch": 3, "at": "q = (1/9, 1/5, 1/11)", "equivalent_wavevectors": 8, "frequency_cm-1": 26, "speed_km_per_s": 2.8, "lifetime_ps": 26, "percent_of_heat": 2.6}, {"branch": 2, "at": "q = (1/9, 1/5, 0)", "equivalent_wavevectors": 4, "frequency_cm-1": 13, "speed_km_per_s": 1.7, "lifetime_ps": 110, "percent_of_heat": 2.5}, {"branch": 3, "at": "q = (1/9, 0, 0)", "equivalent_wavevectors": 2, "frequency_cm-1": 15, "speed_km_per_s": 2.8, "lifetime_ps": 69, "percent_of_heat": 2.5}, {"branch": 2, "at": "q = (1/9, 0, 0)", "equivalent_wavevectors": 2, "frequency_cm-1": 10, "speed_km_per_s": 1.9, "lifetime_ps": 140, "percent_of_heat": 2.3}, {"branch": 1, "at": "q = (0, 1/5, 1/11)", "equivalent_wavevectors": 4, "frequency_cm-1": 12, "speed_km_per_s": 1.7, "lifetime_ps": 96, "percent_of_heat": 2.0}, {"branch": 1, "at": "q = (0, 1/5, 0)", "equivalent_wavevectors": 2, "frequency_cm-1": 7, "speed_km_per_s": 1.3, "lifetime_ps": 260, "percent_of_heat": 2.0}, {"branch": 3, "at": "q = (0, 1/5, 1/11)", "equivalent_wavevectors": 4, "frequency_cm-1": 21, "speed_km_per_s": 2.8, "lifetime_ps": 33, "percent_of_heat": 1.9}], "heat_capacity_weighted_anharmonic_linewidth_percent_of_frequency": 3.7, "that_linewidth_without_four_phonon_scattering_percent": 2.3, "cubic_forces_at_classical_thermal_displacements_percent_of_harmonic": 25, "four_phonon_percent_of_heat_carrying_phonons_scattering": 17, "tunnelling_percent_of_conductivity": 7}, "structure": {"cell": {"a": 7.104, "b": 12.727, "c": 6.343}, "sites": [["Na", "8j", 0.1639, 0.3643, 0], ["Mn", "4a", 0, 0, 0.25], ["Te", "8j", 0.2217, 0.1197, 0]], "relaxed_in": "r²SCAN+rVV10", "starting_structure": "a calculated one from the Alexandria database"}, "ground_state": {"method": "r²SCAN+rVV10", "program": "dft", "energy_above_hull_meV_per_atom": 0, "magnetic_order": "antiferromagnetic"}, "notes_on_the_results": {"notes": ["The forces are those of the antiferromagnetic state that was calculated, at 0 K. Its spins then have less symmetry than the crystal, so the fit averages the force constants over their domains, and misses the harmonic forces by 0.5%. Heat that the spins carry is left out, and so is their scattering of phonons. That scattering would lower the lattice's part, above all where the spins are disordered. In our test at 300 K, MnF₂, MnO and MnTe, and NiO and Fe₂O₃ with a U, came out at 0.7 to 1.4 times their measured conductivities, but Cr₂O₃ at 3.4 times.", "The conductivity would be 22% higher without four-phonon scattering, and 1% lower in the relaxation-time approximation.", "Our own correction for the longest sound waves, which phono3py's mesh samples poorly, gives 12% of the conductivity.", "The grains' walls are taken to scatter every phonon. The conductivity in grains includes 0.10 W/(m K) of tunnelling, which was calculated again with the walls' scattering added to the modes' widths. The values by axis within one grain include tunnelling.", "Tunnelling isn't calculated again for the mean values without four-phonon scattering and with one isotope of each element, but is held at 0.10 W/(m K).", "By the fitted force constants, the lowest optical mode at Γ is 54 cm⁻¹, with 96% of its kinetic energy on Te; and the lowest mode of the waves that double the cell, at the zone-boundary point q = (0, 0, 1) ≡ (0, 1, 0), is 23 cm⁻¹, moving the atoms mostly along a, with 73% of its kinetic energy on Te, 16% on Mn and 11% on Na. Under 40 cm⁻¹ the fit can be off by tens of cm⁻¹, and can hide a weak instability. A mode can be low because its atoms are heavy, so these shares needn't show which atom is held most loosely.", "A separate calculation of its harmonic spectrum, by frozen waves, found no imaginary mode at its own wavevectors."]}, "run_times": {"this_property": ["Drawing of randomly displaced supercells: 1 s on 4 vCPUs (Intel Xeon).", "r²SCAN+rVV10 single point, 68 runs (spin-polarised): from 18 s (60 atoms, 4 k-points) to 3.6 min (100 atoms, 4 k-points) on 16 vCPUs, summing to 1.7 h.", "PBEsol+U single point (20 atoms, 25 k-points, spin-polarised): 23 s on 4 vCPUs (Intel Xeon).", "PBEsol+U single point (20 atoms, 81 k-points, spin-polarised): 30 s on 16 vCPUs (Intel Xeon).", "PBEsol+U relaxation (20 atoms, 25 k-points, spin-polarised, 5 steps): 18 s on 16 vCPUs (AMD EPYC).", "PBEsol+U single point with band energies, 3 runs (20 atoms, 81 k-points, spin-polarised): from 17 s (bands at 30 k-points) to 29 s (bands at 28 k-points) on 16 vCPUs, summing to 72 s.", "PBEsol+U DFPT permittivity and Born charges with their ground state (20 atoms, 30 k-points, further k-points of its own for the field's response, spin-polarised): 67 s on 16 vCPUs (Intel Xeon).", "phono3py and FourPhonon, phonon Boltzmann transport with three-phonon scattering and randomly sampled four-phonon processes, after a fit of force constants to given forces (10 atoms, 990 three-phonon q-points): 4.8 min on 16 vCPUs (AMD EPYC).", "Together these used 29 vCPU-hours."]}}